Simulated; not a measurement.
{"formula": "Ni12GaGe3", "space_group": "P4/mmm", "property": "magnetocrystalline anisotropy and orbital moments", "method": {"name": "r²SCAN with spin–orbit coupling, in the projected form, by second variation, summed by tetrahedra, without the spins' canting", "program": "dft", "known_error": "On 20 ferromagnetic metals in our tests, given their measured structures and orders, it had the measured easy direction for 16 and the anisotropy constant within a factor of two for 10, but another order can reverse its sign. r²SCAN has no unique form for spins that can tilt. On 60 random magnets with small cells, in the DFT code but with smearing, older PAW data and coarser k-meshes, the spin–orbit part in its multicollinear form, which we trust less, differed from the projected form's by a median of 21%, and had the other sign for 6."}, "notes": ["The anisotropy is for 0 K, and includes the dipolar energy. We haven't tested the orbital moments against measurements.", "An element's sites are numbered as they come in the structure."], "caution": "Some of these results are doubtful; see the notes after them.", "structure": {"cell": {"a": 3.534, "c": 14.139}, "sites": [["Ni", "1a", 0, 0, 0], ["Ni", "1b", 0, 0, 0.5], ["Ni", "2g", 0, 0, 0.2509], ["Ni", "4i", 0, 0.5, 0.1256], ["Ni", "4i", 0, 0.5, 0.3751], ["Ga", "1c", 0.5, 0.5, 0], ["Ge", "1d", 0.5, 0.5, 0.5], ["Ge", "2h", 0.5, 0.5, 0.249]], "relaxed_in": "r²SCAN", "starting_structure": "a calculated one from the Alexandria database"}, "values": {"anisotropy_constant_MJ_per_m3": 0.042, "anisotropy_energy_meV_per_magnetic_atom": 0.0094, "easy_axis": "c", "direction_is_clear_of_the_k_point_error": false, "spin_magnetisation_T": 0.11, "orbital_moments_μB": {"spins along c": {"Ni1": 0.014, "Ni2": -0.001, "Ni3": 0.003, "Ni4": 0.018, "Ni5": 0.008}, "spins along a": {"Ni1": 0.029, "Ni2": 0.005, "Ni3": 0.01, "Ni4": 0.014, "Ni5": 0.004}}}, "ground_state": {"method": "r²SCAN", "program": "dft", "energy_above_hull_meV_per_atom": 0, "magnetic_order": "ferromagnetic", "kind_of_order_is_decided_in_this_method": false}, "notes_on_the_results": {"notes": ["Spin–orbit coupling is added to the collinear state by second variation. In r²SCAN the spin moments within atomic spheres are Ni1 0.35, Ni2 0.07, Ni3 0.13, Ni4 0.26, Ni5 0.08 μB.", "The easy axis comes out as c. Spins at right angles to it, along a, cost 0.0094 meV per magnetic atom more, so K = 0.042 MJ/m³, to within about 0.028 from the k-points and how they are summed. K is too near its error, so which direction is easier isn't settled.", "In meV per magnetic atom, the energy along a less that along c is made of +0.0039 from spin–orbit coupling in second variation with smearing, +0.0058 from removing the smearing and −0.0003 from the dipolar fields between the atoms (without a sample's shape). Half the change in each element's spin–orbit energy is Ni +0.0035, Ga +0.0001, Ge +0.0006. That splits what two elements cause together equally between them, and would add up to the first part if second order were exact. The shares leave out what removing the smearing adds, so they are at best a rough guide to which element causes the anisotropy.", "Orbital moments are means over a site's atoms, projected on orthogonalised (Löwdin) atomic orbitals, in second variation, and positive where parallel to the atom's spin.", "The anisotropy field 2|K|/M would be 0.98 T and the hardness 2.13, but no field, magnetic hardness or energy product is given as a value, since K's sign isn't settled.", "The dipolar part is summed over the spin density of the run without spin–orbit coupling. It leaves out each atom's field on itself, taking an atom to be all the points that lie nearest to it.", "In its projected form, r²SCAN sees the spin density only along the direction that is being tested, so a tilt of the spins away from that direction has no exchange field. Symmetry lets the spins cant when they lie along some of these directions. The projected form leaves out the energy of that canting, which can exceed the whole anisotropy, and reverse its sign.", "The finest k-mesh has 2,904 points. The directions' energies are summed on it by tetrahedra, which have no smearing but converge more slowly with the k-mesh. The density, the spin and orbital moments and the elements' shares have a Gaussian smearing of 0.1 eV. The PAW data and the cutoff, of 528 eV, are the defaults of the DFT code.", "The remaining notes are on the crystal's structure and ground state.", "The magnetic order is undecided, since the lowest states are too close to rank with confidence. DFT often gives a metal weak moments that the real one lacks, so this one's may not be real."]}, "run_times": {"this_property": ["r²SCAN single point (16 atoms, 363 k-points, spin-polarised): 52 s on 8 vCPUs (Intel Xeon).", "NumPy and SciPy, dipolar sum over the spin density: 12 s on 8 vCPUs (Intel Xeon).", "r²SCAN single point with force-theorem magnetic anisotropy, continued from the converged state (16 atoms, 363 k-points, 2,904-point k-mesh for the non-self-consistent bands, spin-polarised): 5.5 min on 8 vCPUs (Intel Xeon).", "Together these used 53 vCPU-minutes."]}}